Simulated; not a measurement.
{"formula": "Ra4La2RuSbO12", "space_group": "R-3m", "property": "electric field gradients and quadrupole couplings", "method": {"name": "r²SCAN", "program": "dft", "known_error": "In our tests on 74 crystals, none a known magnet or with a U, 83 quadrupole couplings lay typically 10% from the measured ones, but small ones can be far off, and in four salts with nearly degenerate d orbitals Fe's Mössbauer splittings were mostly 1.6 to 3 times too large."}, "notes": ["The gradients are for atoms at rest. Vzz is the tensor's principal value of largest size. A coupling is the size of eQVzz/h, for the isotope's tabulated quadrupole moment Q (Stone, IAEA, INDC(NDS)-0833, 2021). A site's number counts its element's sites in the structure's order.", "Spin–orbit coupling is left out, which can move the gradients at and beside Sb. In our tests it moved some heavy elements' by next to nothing, and Bi's in Bi₂Se₃ by over half.", "We haven't compared a gradient at Ra1 and Ra2 with measurement, so the known error doesn't cover it.", "The gradients are those of the magnetic state, whose order, uneven filling of the orbitals or slight distortion can give a site a gradient or an asymmetry that the structure's symmetry forbids. Where it makes a site's atoms differ, the largest is given. An NQR line leaves out the hyperfine field of that order, which would split it.", "The remaining notes are on the crystal's structure and ground state.", "Nearly all the compounds of Ra from which the hull is built are copies of like elements' compounds, so a missing competing phase is likelier than usual.", "The magnetic orders were compared without spin–orbit coupling, which is strong on Ru, and can change which is lowest.", "r²SCAN can choose the wrong magnetic order, or give one to a crystal that really has none."], "caution": "Some of these results are doubtful; see the notes after them.", "structure": {"cell": {"a": 6.148, "c": 30.117}, "sites": [["Ra", "6c", 0, 0, 0.1237], ["Ra", "6c", 0, 0, 0.3738], ["La", "6c", 0, 0, 0.2502], ["Ru", "3a", 0, 0, 0], ["Sb", "3b", 0, 0, 0.5], ["O", "18h", 0.1511, 0.8489, 0.9624], ["O", "18h", 0.153, 0.847, 0.4616]], "relaxed_in": "r²SCAN", "starting_structure": "a guess, made by putting other elements into another crystal's structure, with its cell estimated from like compounds, by learned potentials and a fit to DFT's volumes"}, "values": {"sites": {"Ra1": {"Vzz_1e21_V_per_m2": -0.119, "asymmetry": 0.98}, "Ra2": {"Vzz_1e21_V_per_m2": 0.28, "asymmetry": 0.18}, "La": {"Vzz_1e21_V_per_m2": -0.176, "asymmetry": 0.85, "isotope": "139La", "quadrupole_coupling_size_MHz": 0.876, "highest_NQR_line_MHz": 0.173}, "Ru": {"Vzz_1e21_V_per_m2": 0.159, "asymmetry": 0.36, "isotope": "101Ru", "quadrupole_coupling_size_MHz": 1.77, "highest_NQR_line_MHz": 0.517}, "Sb": {"Vzz_1e21_V_per_m2": -0.161, "asymmetry": 0.19, "Vzz_axis": "at 50° to its shortest bond (to O)", "isotope": "121Sb", "quadrupole_coupling_size_MHz": 2.12, "highest_NQR_line_MHz": 0.631}, "O1": {"Vzz_1e21_V_per_m2": 4.79, "asymmetry": 0.02, "isotope": "17O", "quadrupole_coupling_size_MHz": 2.97, "highest_NQR_line_MHz": 0.89}, "O2": {"Vzz_1e21_V_per_m2": 6.07, "asymmetry": 0.01, "isotope": "17O", "quadrupole_coupling_size_MHz": 3.76, "highest_NQR_line_MHz": 1.13}}}, "ground_state": {"method": "r²SCAN", "program": "dft", "energy_above_hull_meV_per_atom": 1, "magnetic_order": "antiferromagnetic"}, "notes_on_the_results": {"notes": ["By Löwdin's projections, Sb's p orbital along the axis of Vzz holds 0.60 electrons, and the two across it 0.60 each on average. These counts move charge from anions to cations, so they compare only between sites with like neighbours, and to about 0.03 electron. In our tests an imbalance of under 0.2 electron followed the gradient poorly.", "Where the asymmetry is near 1, Vzz's sign and axis say little.", "The remaining notes are on the crystal's structure and ground state.", "The crystal's relaxation began in space group P-1 with 20 atoms in the primitive cell, and ended within 0.03 Å of the higher symmetry of space group R-3m.", "A non-collinear magnetic order, of which none was calculated, is likely to be lower.", "Without a U, the gap in r²SCAN of a compound with moments on an open d shell can be several times too narrow."]}, "run_times": {"this_property": ["r²SCAN single point with electric field gradients (40 atoms, 54 k-points, spin-polarised): 86 s on 16 vCPUs (Intel Xeon).", "r²SCAN single point (40 atoms, 54 k-points, spin-polarised): 2.0 min on 16 vCPUs (Intel Xeon).", "Together these used 55 vCPU-minutes."]}}